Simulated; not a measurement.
{"formula": "CaPdAg", "space_group": "Imma", "property": "Bader charges", "method": {"name": "r²SCAN, with Bader's analysis of the density", "program": "our DFT code", "known_error": "In our tests on over 100 crystals, our DFT code's and VASP's mean charges of an element differed by 0.01 e in the median, and by about 0.3 e at most, in perchlorates, where our DFT code's match a calculation with all the electrons."}, "notes": ["A Bader charge is not an oxidation state: in a salt it's usually smaller, and in an alloy it also counts how the atoms share the space.", "Our own script averages the atoms' charges, and gives any maximum of the density on a bond between two like atoms of a non-metal or metalloid to those atoms.", "Electrons between the atoms, as in an electride, count as an atom's unless the density has a maximum there."], "structure": {"cell": {"a": 5.476, "b": 5.651, "c": 7.809}, "sites": [["Ca", "4e", 0, 0.25, 0.6278], ["Pd", "4a", 0, 0, 0], ["Ag", "4c", 0.25, 0.25, 0.25]], "relaxed_in": "r²SCAN", "starting_structure": "a calculated one from the Alexandria database"}, "values": {"mean_charges_e": {"Ca": 1.35, "Pd": -0.85, "Ag": -0.5}, "mean_basin_volumes_Å3": {"Ca": 14.5, "Pd": 23.8, "Ag": 22.1}}, "ground_state": {"method": "r²SCAN", "program": "our DFT code", "energy_above_hull_meV_per_atom": 8, "magnetic_order": "none"}, "run_times": {"this_property": ["Our DFT code, r²SCAN single point with Bader charges (6 atoms, 9×9×9 k-mesh): 25 s on 4 vCPUs (AMD EPYC)."]}}